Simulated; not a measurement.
{"formula": "NpSi3", "space_group": "Pm-3m", "property": "magnetic ground state among collinear orders", "method": {"name": "r²SCAN", "program": "dft", "known_error": "On compounds of Ce, Yb and the actinides in our tests, it told rightly whether a magnet has a net moment or is an antiferromagnet in 29 of 41, and gave moments to 30 of 43 that have no magnetic order."}, "notes": ["The moments are spins alone, and a site's is that within a sphere whose radius is about 0.4 of its atom's shortest bond.", "The values with spin–orbit coupling rest on a further run, with no atom moved and the spins started along c. All the others leave it out.", "A partly filled 5f shell has several states in r²SCAN, and a calculation can end in one that is up to 0.1 eV per atom above the lowest, with another gap and another ranking of the magnetic orders. In our tests, r²SCAN's volumes for metals with moments on uranium, plutonium or americium ran from 6% too small to 15% too large.", "The moments on neptunium are the spins alone, without the orbital moment, which opposes the spin and is usually as large or larger. The real moments on neptunium, and their order, may be quite different, and in many such metals they vanish.", "DFT can miss strong correlation in the 5f bands of neptunium, so the real states at the Fermi level may be quite different.", "r²SCAN can give a metal moments that are too large, or that the real one lacks, and can choose the wrong order."], "caution": "Some of these results are doubtful; see the notes after them.", "values": {"magnetic_order": "antiferromagnetic", "kind_of_order_is_decided_in_this_method": false, "net_moment_μB_per_formula_unit": 0.0, "site_moments_μB": {"Np": [3.07, -3.07]}, "with_spin_orbit": {"sizes_of_spin_moments_μB": {"Np": 2.72}}, "without_it_on_the_same_k_points": {"sizes_of_spin_moments_μB": {"Np": 3.06}}, "list_of_orders_from_another_structure_or_filling": [{"order": "the ground state's order (spins opposed in 2/3 of the Np–Np pairs at 4.02 Å)", "energy_meV_per_magnetic_atom": -281}, {"order": "spins opposed in 1/3 of the Np–Np pairs at 4.02 Å", "energy_meV_per_magnetic_atom": -264}, {"order": "spins opposed in half of the Np–Np pairs at 4.02 Å", "energy_meV_per_magnetic_atom": -247}, {"order": "parallel spins", "energy_meV_per_magnetic_atom": 0}, {"order": "spins opposed in all of the Np–Np pairs at 4.02 Å", "energy_meV_per_magnetic_atom": 27}]}, "structure": {"cell": {"a": 4.015}, "sites": [["Np", "1a", 0, 0, 0], ["Si", "3c", 0, 0.5, 0.5]], "relaxed_in": "r²SCAN", "starting_structure": "a calculated one from the Materials Project"}, "ground_state": {"method": "r²SCAN", "program": "dft", "energy_above_hull_meV_per_atom": 113}, "notes_on_the_results": {"notes": ["By their coarse meshes of k-points, the list's energies can be several meV off.", "The runs in the list of orders had another structure, spin state or filling of the orbitals than the ground state, so their energies don't measure the coupling of its spins.", "Spins are opposed in 2/3 of the Np–Np pairs at 4.01 Å and in 2/3 at 5.68 Å. The spins form alternating (110) layers, 2.8 Å apart.", "This is the lowest state found from six collinear starts. The list's distances and energies, per Np, are from rougher runs with fewer k-points, on the structure to which parallel spins first relaxed. With the two compared states relaxed and with the full k-points, this state lies 280 meV per Np below parallel spins. The list leaves out the state without moments, which lies at +375.", "Parallel spins gain 22 meV per Np by a distortion that changes the crystal's symmetry, to which an opposed order led, and the comparison allows for that. Much of that gain may come from another filling of the f orbitals, and not from the atoms' moves.", "In its magnetic order, a distortion strains the crystal by up to 2.0%, which is averaged out in the structure that is given.", "Its orders lie further apart than couplings of spins could put them, mostly by their fillings of the 5f orbitals, so the order is in doubt."]}}